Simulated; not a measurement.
{"formula": "Rh5Ir", "space_group": "Amm2", "property": "optical response and colour of a metal", "method": {"name": "r²SCAN", "program": "dft", "known_error": "In our tests on 21 metals, its reflectance near 633 nm missed the measured one by 4 percentage points in the median, but by 19 to 28 in copper, TiN and AuAl₂, and in an earlier test by 38 in VN."}, "notes": ["The spectrum is that of independent particles, without local fields or spin–orbit coupling. The free electrons' damping isn't calculated, but taken as 0.1 eV. The transitions between bands are smeared by 0.1 eV, and their lifetimes, which would smooth peaks and dips, are left out.", "A reflectance is a flat surface's at normal incidence, and the colour is that of its mirror reflection in daylight. They and ε are means over polarisations. The film is free-standing and has that mean ε, and the sunlight is AM1.5G. The sphere is far smaller than the wavelength, and a value for a range is a mean over photon energy. The dip is the lowest clear local minimum from 390 to 750 nm, and its place is only rough.", "The lowest plasmon is taken as the first energy at which ε₁ rises through zero with an ε₂ under 2, or under 5 if that zero is sharp. The strongest peak of energy loss can lie far higher. Over 8 eV ε₁ often grazes zero, so the plasmon can be many eV wide, and another zero could have counted. Its energy hasn't been tested against measurement."], "caution": "The crystal's structure or ground state is in some doubt; see the notes after the results.", "structure": {"cell": {"a": 4.362, "b": 2.707, "c": 14.065}, "sites": [["Rh", "2a", 0, 0, 0], ["Rh", "2a", 0, 0, 0.3326], ["Rh", "2a", 0, 0, 0.6651], ["Rh", "2b", 0.5, 0, 0.111], ["Rh", "2b", 0.5, 0, 0.4428], ["Ir", "2b", 0.5, 0, 0.777]], "relaxed_in": "r²SCAN", "starting_structure": "a calculated one from the Alexandria database"}, "values": {"unscreened_plasma_energy_of_free_electrons_eV": 7.33, "least_unscreened_plasma_energy_over_polarisations_eV": 6.59, "polarisation_of_plasmon_and_onset": "along a", "lowest_plasmon_eV": 9.19, "interband_onset_eV": null, "reflectance_percent": {"450 nm": 73, "550 nm": 76, "633 nm": 76, "650 nm": 76}, "permittivity_at_633_nm": {"ε1": -25, "ε2": 42}, "dip_in_reflectance": {"wavelength_nm": 460, "reflectance_percent": 72}, "interband_ε2": {"0.5 eV": 155, "0.75 eV": 95, "1 eV": 66, "1.25 eV": 51, "1.5 eV": 45, "2 eV": 40, "3 eV": 21, "5 eV": 5.3}, "plasmonic_quality_−ε1/ε2_at_633_nm": 0.61, "colour_CIELAB": {"L*": 90, "a*": 0, "b*": 2, "C*": 2}, "sunlight_absorbed_by_an_opaque_piece_percent": 21, "daylight_through_a_10_nm_film_percent": 9, "width_of_hyperbolic_range_eV": 0.0, "absorption_of_a_small_sphere_in_water_um2_per_um3": {"400 to 700 nm": 6.7, "700 to 1350 nm": 1.9}, "mean_interband_ε2_from_800_to_2500_nm": 75}, "ground_state": {"method": "r²SCAN", "program": "dft", "energy_above_hull_meV_per_atom": 54, "magnetic_order": "none"}, "notes_on_the_results": {"notes": ["The free electrons' plasma energy is 7.33 eV (8.1 along a, 7.2 along b and 6.6 along c). The plasmon is given for light polarised along a, where the crystal conducts best. With the transitions between bands, the lowest plasmon lies at 9.19 eV, where that polarisation's ε₁ rises through zero and ε₂, with the free electrons' part, is 1.2.", "For light polarised along a, the ε₂ of the transitions between bands is already over 1 at 0.3 eV, the lowest energy that is looked at, so no onset is given. A clear window, in which it stays under 1 just above the plasmon, is looked for only where the plasmon lies under 5 eV.", "At 633 nm, depending on the polarisation, it reflects 80% along a, 75% along b and 74% along c, a contrast of 5 points by the unrounded values.", "The absorption of a small sphere of it in water has no strong, clear peak between 0.5 and 5 eV, but rises to 62 μm² per μm³ by 5 eV. The sphere's plasmon needs ε₁ near −3.5 and a small ε₂.", "The remaining notes are on the crystal's structure and ground state.", "Another structure of this formula, one from Alexandria in space group Cmmm, lies 50 meV per atom below the crystal."]}, "run_times": {"this_property": ["r²SCAN single point with independent-particle optics (6 atoms, 864 k-points, 432-point k-mesh for the optics, 112 bands, k·p interpolation between the k-points): 3.6 min on 4 vCPUs (Intel Xeon)."]}}